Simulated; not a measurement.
{"formula": "Nb4FeGe", "space_group": "P4/mcc", "property": "orbital make-up of the electronic states", "method": {"name": "r²SCAN, with Löwdin's projections of the states", "program": "our DFT code", "known_error": "In our tests on 61 crystals, our DFT code and VASP agreed within 0.05 eV on a centre and 1 point on a share nine times in ten, but another choice of orbitals often changes a share by 10 to 60% of itself, and typically moves a centre by 0.1 eV, or by 0.3 for an early metal's d and 0.7 for a metal's p."}, "notes": ["Our DFT code projects the states on free atoms' orbitals, made orthogonal by Löwdin's method, and our own script averages over energy, so counts and shares are approximate.", "A shell's centre is the mean energy of the middle 80% of its filled states, over all its element's atoms, and its marks are the means around their 10% and 90% points. Its count includes its share of the bonds, so a formally empty shell has one too.", "Energies are from the Fermi level, and states are counted down to −12 eV, or −17 for Nb 4d, Ge 4s and Ge 4p. A shell may have gaps between its marks, so its centre is a mean and needn't be a level. Weight in a distant band can pull a mark far out, and the centre too.", "Densities of states are of both spins, and are converged to about 5%, except beside narrow peaks and in dips. Those at the Fermi level are averaged over about 0.1 eV, so beside a steep edge they take in its tail.", "The rest of the states lies in shells that aren't named, such as most elements' outer s, or in no orbital, as between the atoms. Most metals' empty p shells aren't projected on, so their neighbours' counts and shares take in part of that weight.", "The remaining notes are on the crystal's structure and ground state.", "r²SCAN puts the magnetic metals Cr, Fe and Co too low in energy beside many of their compounds, so one that has been made can seem unstable, most of all where that element is among its competing phases.", "r²SCAN can give a metal moments that are too large, or that the real one lacks, and can choose the wrong order."], "values": {"filled_shells": {"Nb 4d": {"electrons_per_atom": 4.2, "centre_eV": -2.05, "lower_mark_eV": -4.2, "upper_mark_eV": -0.5}, "Fe 3d": {"electrons_per_atom": 6.7, "centre_eV": -2.47, "lower_mark_eV": -3.8, "upper_mark_eV": -0.8}, "Ge 4s": {"electrons_per_atom": 1.2, "centre_eV": -9.56, "lower_mark_eV": -11.7, "upper_mark_eV": -4.0}, "Ge 4p": {"electrons_per_atom": 2.9, "centre_eV": -3.79, "lower_mark_eV": -7.5, "upper_mark_eV": -1.4}}, "states_at_the_fermi_level_per_eV_per_atom": 0.8, "mean_states_per_eV_per_atom_in_ranges_from_the_fermi_level": {"−1.5 to 0 eV": 0.98, "−0.3 to 0 eV": 0.88, "0 to 0.3 eV": 0.81, "0 to 1.5 eV": 0.8}, "shares_at_the_fermi_level_percent": {"Nb 4d": 71, "Fe 3d": 17, "Ge 4p": 2, "the rest": 10}, "states_at_the_fermi_level_per_eV_per_atom_of_its_element": {"Nb 4d": 0.85, "Fe 3d": 0.81, "Ge 4s": 0.017, "Ge 4p": 0.1}}, "structure": {"cell": {"a": 6.274, "c": 5.044}, "sites": [["Nb", "8m", 0.1486, 0.3326, 0], ["Fe", "2a", 0, 0, 0.25], ["Ge", "2c", 0.5, 0.5, 0.25]], "relaxed_in": "r²SCAN", "starting_structure": "a calculated one, made by putting other elements into a structure from the Materials Project or the Crystallography Open Database and relaxing it with the learned potential PET-OMat"}, "ground_state": {"method": "r²SCAN", "program": "our DFT code", "energy_above_hull_meV_per_atom": 91, "magnetic_order": "antiferromagnetic"}, "notes_on_the_results": {"notes": ["Within 1.5 eV of the Fermi level the density of states, per eV and atom and averaged over about 0.1 eV, is highest (1.22) at −0.95 eV. Within 1.5 eV of the Fermi level it is lowest (0.60) at +1.20 eV."]}, "run_times": {"this_property": ["Our DFT code, r²SCAN single point with density of states (24 atoms, 126 k-points, 858-point k-mesh for the density of states, spin-polarised): 92 s on 16 vCPUs (AMD EPYC)."]}}